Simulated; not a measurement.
{"formula": "FeHP2O7", "space_group": "P2_1/c", "property": "effective masses", "method": {"name": "r²SCAN+U without spin–orbit coupling or phonons, as the bare bands' conductivity masses, averaged over each edge's carriers at 300 K", "program": "The DFT code and BoltzTraP2 26.3.1"}, "notes": ["A carrier's mass is the harmonic mean over directions.", "The distance to the next band is the least at one k-point, among the states within 0.1 eV of the edge.", "The moments are held in their order, which a real crystal may have lost at 300 K. Another order, even of nearly the same energy, can halve or double a heavy mass.", "Values are capped at 50 mₑ. A heavier mass is only rough, and the interpolation's noise can make it far too light.", "These masses can depend strongly on the U, and with the same U two codes differed by a quarter in one of our tests. Real carriers in such a crystal may hop as small polarons, which are left out.", "The remaining notes are on the crystal's structure and ground state.", "In our tests on oxides, the gap in r²SCAN with a U missed measured ones by 0.5 eV on average, and was about as often too wide as too narrow.", "r²SCAN+U can choose the wrong magnetic order, or give one to a crystal that really has none."], "caution": "Some of these results are doubtful; see the notes after them.", "values": {"electron_mass_mₑ": "over 50", "electron_masses_by_direction_mₑ": {"along b": "over 50", "along c": "over 50", "normal to the bc plane": "over 50"}, "electron_density_of_states_mass_mₑ": 40, "effective_density_of_conduction_states_at_300_K_per_cm3": 6.3e+21, "distance_to_the_next_conduction_band_of_its_spin_eV": 0.0, "hole_mass_mₑ": 5.6, "hole_masses_by_direction_mₑ": {"along c": 3.0, "along b": 5.2, "normal to the bc plane": "over 50"}, "hole_density_of_states_mass_mₑ": 5.7, "effective_density_of_valence_states_at_300_K_per_cm3": 3.4e+20, "distance_to_the_next_valence_band_of_its_spin_eV": 0.0}, "structure": {"cell": {"a": 7.409, "b": 8.307, "c": 9.828, "beta": 124.71}, "sites": [["Fe", "4e", 0.0457, 0.1977, 0.0225], ["H", "4e", 0.3839, 0.1173, 0.4943], ["P", "4e", 0.061, 0.5096, 0.2388], ["P", "4e", 0.4247, 0.7175, 0.3054], ["O", "4e", 0.0032, 0.5036, 0.3664], ["O", "4e", 0.0718, 0.1592, 0.6887], ["O", "4e", 0.0896, 0.1208, 0.4057], ["O", "4e", 0.2699, 0.7303, 0.6285], ["O", "4e", 0.3053, 0.5794, 0.3389], ["O", "4e", 0.36, 0.1511, 0.1503], ["O", "4e", 0.4607, 0.6449, 0.9262]], "relaxed_in": "r²SCAN+U (U = 2.5 eV on Fe)", "starting_structure": "a calculated one from the Materials Project"}, "ground_state": {"method": "r²SCAN+U", "program": "dft", "energy_above_hull_meV_per_atom": 6, "magnetic_order": "antiferromagnetic"}, "notes_on_the_results": {"notes": ["Electrons: 320 mₑ along b, 750 along c and 4100 normal to the bc plane, with a harmonic mean of 630. Their density-of-states mass, with all bands and valleys, is 39.7 mₑ. Four bands of one spin meet at the edge, to within 5 meV.", "Holes: 2.98 mₑ along c, 5.21 along b and 79 normal to the bc plane, with a harmonic mean of 5.55. Their density-of-states mass, with all bands and valleys, is 5.71 mₑ. At the edge's own wavevector, the next band of its spin lies 0.05 eV lower. Among the states within 0.1 eV of the edge, that vertical distance falls to zero.", "The magnetic cell is twice as large as the crystal's primitive cell. That folds the bands, so the next band can be the same one, brought from another wavevector.", "The remaining notes are on the crystal's structure and ground state.", "The crystal lies 6 meV per atom above another structure of this formula, one from the Materials Project in space group P2_1/c too but with its atoms arranged differently."], "on_the_method": {"known_error": "We have no test on magnets or on bands as narrow as its electrons' and holes', whose masses depend strongly on the functional and the U, and whose real carriers often hop as small polarons."}}, "run_times": {"this_property": ["r²SCAN+U single point with band energies, 8 runs (88 atoms, 48 k-points, spin-polarised): from 41 s (bands at 2 k-points) to 6.9 min (bands at 160 k-points) on 16 vCPUs, summing to 35 min.", "BoltzTraP2, band interpolation and Boltzmann transport (88 atoms, 52 bands, 209 irreducible k-points): 9 s on 4 vCPUs (AMD EPYC).", "Together these used 9.3 vCPU-hours."]}}